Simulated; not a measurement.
{"formula": "BaIn2PaCl8", "space_group": "Pmmm", "property": "band gap", "method": {"name": "HSE06, without phonons or spin–orbit coupling", "program": "dft", "known_error": "We have no test on such magnets, and in our tests on four magnetic dioxides of actinides HSE06 missed the measured gap by 0.3 eV on average."}, "notes": ["Whether the gap is direct is judged in the zone of the magnetic cell, which is twice as large as the crystal's primitive cell and folds its bands.", "Spin–orbit coupling, which is left out, splits a partly filled f shell, and may change this gap markedly.", "The remaining notes are on the crystal's structure and ground state.", "Few compounds of Pa have been made, so a missing competing phase is likelier than usual.", "A partly filled 5f shell has several states in r²SCAN, and a calculation can end in one that is up to 0.1 eV per atom above the lowest, with another gap and another ranking of the magnetic orders.", "r²SCAN puts the filled 5f levels of protactinium too high and the empty ones too low, so the real gap may be much wider than r²SCAN's, as it was by 1.5 to 2 eV in our tests of three dioxides.", "r²SCAN+rVV10 can choose the wrong magnetic order, or give one to a crystal that really has none."], "caution": "The crystal's structure or ground state is in some doubt; see the notes after the results.", "values": {"band_gap_eV": 2.74, "gap_type": "indirect, but nearly direct", "least_direct_gap_eV": 2.76, "band_gap_with_spin_orbit_eV": null}, "structure": {"cell": {"a": 4.923, "b": 7.475, "c": 9.802}, "sites": [["Ba", "1a", 0, 0, 0], ["In", "2t", 0.5, 0.5, 0.2458], ["Pa", "1c", 0, 0, 0.5], ["Cl", "2o", 0.5, 0.2518, 0], ["Cl", "2p", 0.5, 0.204, 0.5], ["Cl", "4u", 0, 0.2235, 0.2799]], "relaxed_in": "r²SCAN+rVV10", "starting_structure": "a calculated one from the Alexandria database"}, "ground_state": {"method": "r²SCAN+rVV10", "program": "dft", "energy_above_hull_meV_per_atom": 49, "band_gap_eV": 0.92, "band_gap_with_spin_orbit_eV": 0.78, "magnetic_order": "antiferromagnetic"}, "notes_on_the_results": {"notes": ["HSE06 with spin–orbit coupling isn't set up here for magnets. The change that the coupling makes in r²SCAN+rVV10 would leave a gap of 2.60 eV, but what it does to this partly filled shell there needn't hold in HSE06.", "The remaining notes are on the crystal's structure and ground state.", "The crystal's relaxation began in space group P2/m with 12 atoms in the primitive cell, and ended within 0.03 Å of the higher symmetry of space group Pmmm.", "The crystal's strongest bonds, judged by their lengths, formed layers before its relaxation, and now form a three-dimensional network.", "The ground state's moments on protactinium are the spins alone, without the orbital moments that spin–orbit coupling brings. The real moments on protactinium, and their order, may be quite different, or they may vanish.", "A run with spin–orbit coupling can settle in several states, so it was started both afresh and from the saved density of a run without the coupling. The start from the density gives the values with the coupling, since it ended 87 meV per Pa atom below the fresh start, which had a gap of 0.55 eV. These starts can't rule out a still lower state. Each run that read the density was on the DFT code, and its time includes a repeat of the run that saved it."]}, "run_times": {"this_property": ["HSE06 single point with band energies, with its SCF unconverged, 2 runs (24 atoms, 12 k-points, bands at 3 k-points, spin-polarised): 70 s to 2.8 min each on 32 vCPUs (Intel Xeon).", "PBEsol+U single point, 2 runs (24 atoms, 6 k-points, spin-polarised): 11 to 12 s each on 4 vCPUs (AMD EPYC).", "PBEsol+U search for the lowest filling of the orbitals (24 atoms, 6 k-points, spin-polarised, light settings): 1.9 min on 4 vCPUs (AMD EPYC).", "HSE06 single point with band energies (24 atoms, 12 k-points, bands at 3 k-points, spin-polarised): 13 min on 32 vCPUs (Intel Xeon).", "Together these used 9.1 vCPU-hours."]}}